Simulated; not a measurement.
{"formula": "C5H5Cl2Ru", "space_group": "C2/c", "property": "spin–orbit splittings at the band edges", "method": {"name": "r²SCAN with spin–orbit coupling", "program": "dft", "known_error": "In our tests on 11 semiconductors with no atom heavier than tellurium, r²SCAN's split-off energies were typically 5% under the measured ones (in Carrier and Wei, arXiv:cond-mat/0403409), while its gaps are usually too narrow, and its spin splittings have had only one test against measurement (Sakano et al., arXiv:1205.3005)."}, "notes": ["The bands, and so the gap, were made self-consistent with spin–orbit coupling, with no atom moved.", "The crystal has an inversion, which with time reversal keeps every level twofold, so no band's spins are split."], "caution": "The crystal's structure or ground state is in some doubt; see the notes after the results.", "values": {"r²SCAN_gap_without_the_coupling_eV": 1.15, "r²SCAN_gap_with_the_coupling_eV": 1.14, "valence_top_at": "Γ", "conduction_bottom_at": "Γ", "valence_spin_splitting_meV": 0, "valence_spin_splitting_coefficient_α_eV_Å": 0, "conduction_spin_splitting_meV": 0, "conduction_spin_splitting_coefficient_α_eV_Å": 0}, "structure": {"cell": {"a": 7.024, "b": 12.406, "c": 14.377, "beta": 99.04}, "sites": [["Ru", "8f", 0.1353, 0.035, 0.3308], ["C", "8f", 0.1057, 0.2078, 0.3557], ["C", "8f", 0.1002, 0.3799, 0.6186], ["C", "8f", 0.1229, 0.1564, 0.4452], ["C", "8f", 0.197, 0.3968, 0.5392], ["C", "8f", 0.2235, 0.3143, 0.6841], ["H", "8f", 0.014, 0.258, 0.1737], ["H", "8f", 0.0157, 0.1561, 0.4918], ["H", "8f", 0.0414, 0.4091, 0.8737], ["H", "8f", 0.1449, 0.4464, 0.479], ["H", "8f", 0.1916, 0.2839, 0.7504], ["Cl", "8f", 0.1823, 0.0387, 0.6848], ["Cl", "8f", 0.2413, 0.1328, 0.9022]], "relaxed_in": "r²SCAN+rVV10", "starting_structure": "a measured one from the Crystallography Open Database"}, "ground_state": {"method": "r²SCAN+rVV10", "program": "dft", "energy_above_hull_meV_per_atom": 145, "magnetic_order": "none"}, "notes_on_the_results": {"notes": ["Without the coupling, neither edge is a threefold level that lies clear of the other bands, so no split-off energy is given.", "The remaining notes are on the crystal's structure and ground state.", "In our tests on crystals of molecules, so narrow a gap in r²SCAN+rVV10 was typically 25 to 40% narrower than HSE06's."]}, "run_times": {"this_property": ["r²SCAN single point, 2 runs (52 atoms): 12 s (16 k-points) and 13 s (75 k-points) on 16 vCPUs (AMD EPYC).", "r²SCAN single point with band energies, 2 runs (52 atoms, 16 k-points): 16 s (bands at 36 k-points) and 20 s (bands at 56 k-points) on 16 vCPUs (AMD EPYC).", "r²SCAN+SOC single point with band energies (52 atoms, 16 k-points, with a search for the band edges over many further k-points): 18 s on 16 vCPUs (AMD EPYC).", "Together these used 21 vCPU-minutes."]}}